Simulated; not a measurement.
{"formula": "Ta2Ga3Al4", "space_group": "C2/m", "property": "relaxed structure and formation energy", "method": {"name": "r²SCAN", "program": "dft", "known_error": "On alloys and other crystals with few anions or none in our tests, it missed measured formation enthalpies by 0.05 eV per atom and volumes by 1.5% on average. Its competing phases and elements may have used any of our builds. Put on one zero, their energies agreed within 0.13 meV per atom in nine of ten, but about one magnetic run in fifty ended in another state."}, "notes": ["A learned potential took the relaxation's first steps, and DFT finished it. No distortion of lower symmetry was looked for, except any that an order of spins or orbitals brings, so the crystal may be unstable against one.", "The values with spin–orbit coupling rest on a further run, with no atom moved. All the others leave it out.", "The hull is built from a list of measured and predicted phases of these elements, in the same method. Most of those were relaxed by a learned potential and then loosely by DFT, which in a few left the potential's cell as it was.", "In our tests the cohesive energies of 22 transition metals missed by 0.4 eV per atom on average, and a compound carries its elements' errors in proportion.", "The states at the Fermi level are averaged over about 0.1 eV.", "A label such as Ga1 counts that element's sites, in the structure's order.", "The formation energy is relative to bcc Ta, α-Ga and fcc Al.", "Our list of phases has no other structure of this formula, so none was compared."], "structure": {"cell": {"a": 9.374, "b": 3.737, "c": 8.764, "beta": 111.86}, "sites": [["Ta", "4i", 0.3463, 0, 0.7837], ["Ga", "2a", 0, 0, 0], ["Ga", "4i", 0.3257, 0, 0.4524], ["Al", "4i", 0.0153, 0, 0.6743], ["Al", "4i", 0.3269, 0, 0.1103]], "relaxed_in": "r²SCAN", "before_relaxation": {"source": "a calculated one from the Alexandria database", "space_group": "C2/m", "cell": {"a": 9.425, "b": 3.754, "c": 8.932, "beta": 112.37}, "sites": [["Ta", "4i", 0.3435, 0, 0.7838], ["Ga", "2a", 0, 0, 0], ["Ga", "4i", 0.3282, 0, 0.4541], ["Al", "4i", 0.0144, 0, 0.677], ["Al", "4i", 0.3283, 0, 0.1096]]}}, "values": {"formation_energy_eV_per_atom": -0.215, "energy_above_hull_meV_per_atom": 95, "cohesive_energy_eV_per_atom": 4.53, "band_gap_eV": 0.0, "states_at_fermi_level_per_eV_per_atom": 0.33, "unenhanced_sommerfeld_coefficient_mJ_per_K2_per_mol_of_atoms": 0.78, "density_g_per_cm3": 7.91, "volume_Å3_per_atom": 15.83, "magnetic_order": "none", "formation_energy_with_spin_orbit_eV_per_atom": -0.213, "band_gap_with_spin_orbit_eV": 0.0, "states_at_fermi_level_with_spin_orbit_per_eV_per_atom": 0.34, "dimensions_of_bonding": 3, "is_polar": false, "nearest_neighbours_Å": {"Ga–Ga": 2.66, "Ta–Ga": 2.67, "Al–Al": 2.68}, "neighbours": {"Ta": "5 Ga (2 at 2.67, 2 at 2.81 and 1 at 2.84 Å) and 7 Al at 2.84 to 2.93 Å [cuboctahedron]", "Ga1": "4 Ta at 2.67 Å and 8 Al (2 at 2.85, 4 at 2.87 and 2 at 2.91 Å) [cuboctahedron]", "Ga2": "3 Ga (2 at 2.66 and 1 at 3.06 Å), 6 Al at 2.80 to 3.00 Å and 3 Ta (2 at 2.81 and 1 at 2.84 Å) [cuboctahedron]", "Al1": "3 Al (2 at 2.68 and 1 at 2.96 Å), 6 Ga at 2.80 to 2.97 Å and 3 Ta (2 at 2.84 and 1 at 2.89 Å) [cuboctahedron]", "Al2": "4 Al (2 at 2.68 and 2 at 2.69 Å), 4 Ta (3 at 2.85 and 1 at 2.93 Å) and 4 Ga (1 at 2.85, 2 at 2.87 and 1 at 3.00 Å) [cuboctahedron]"}, "shortest_distances_of_other_pairs_Å": {"Ta–Ta": 3.74}, "lowest_mixture_of_other_formulas": [{"formula": "TaGaAl2", "space_group": "I4/mmm", "share_of_atoms": 0.889, "formation_energy_eV_per_atom": -0.349, "structure_is_from": "OQMD"}, {"formula": "Ga", "share_of_atoms": 0.111}], "energy_above_that_mixture_meV_per_atom": 95}, "notes_on_the_results": {"notes": ["No lower state came from starting with parallel or opposed spins."]}, "run_times": {"relaxation_and_ground_state": ["The learned potential PET-MAD, first guess at the structure, which DFT may not use (9 atoms): 12 s on 4 vCPUs (AMD EPYC).", "r²SCAN single point, 2 runs (9 atoms): 8 s (240 k-points, light settings) and 13 s (72 k-points, spin-polarised) on 4 vCPUs (Intel Xeon).", "r²SCAN single point, 8 runs: from 6 s to 19 s (both of those: 9 atoms, 240 k-points, spin-polarised, light settings) on 16 vCPUs, summing to 94 s.", "r²SCAN relaxation, 2 runs (9 atoms): 16 s (288 k-points, 8 steps) and 16 s (675 k-points, 6 steps) on 16 vCPUs.", "r²SCAN single point with band energies (9 atoms, 384 k-points, bands at 432 k-points): 11 s on 16 vCPUs (AMD EPYC).", "r²SCAN single point with density of states (9 atoms, 144 k-points, 1,152-point k-mesh for the density of states): 10 s on 16 vCPUs (Intel Xeon).", "r²SCAN+SOC single point with density of states (9 atoms, 144 k-points, 1,152-point k-mesh for the density of states): 33 s on 16 vCPUs (Intel Xeon).", "Together these used 50 vCPU-minutes."]}}